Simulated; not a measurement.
{"formula": "Li2In2SiS6", "space_group": "Cc", "property": "relaxed structure and ground state", "method": {"name": "PBEsol", "program": "VASP 6.6.1", "in_general": "The crystal is relaxed with density functional theory in VASP, a plane-wave PAW code, using PBEsol, a GGA functional, with spin. DFT starts from a learned potential's guess (PET-MAD or PET-OMat) where that lies near the starting structure, and from the starting structure too where the guess goes far. A few collinear magnetic orders are tried wherever a moment survives, and the relaxation keeps the starting symmetry unless such an order lowers it. All this is at 0 K, for perfectly ordered crystals, without zero-point energy, spin–orbit coupling, a Hubbard U or long-range dispersion forces. VASP gives the energies, forces and stresses, and our own optimiser moves the atoms and the cell, with the stress corrected for the finite cutoff."}, "structure": {"cell": {"a": 12.05, "b": 6.999, "c": 12.026, "beta": 110.33}, "sites": [["Li", "4a", 0, 0.1023, 0], ["Li", "4a", 0.2109, 0.3007, 0.662], ["In", "4a", 0.0243, 0.4006, 0.3116], ["In", "4a", 0.3441, 0.0718, 0.0065], ["Si", "4a", 0.276, 0.2322, 0.2498], ["S", "4a", 0.0185, 0.2524, 0.4954], ["S", "4a", 0.1992, 0.2643, 0.0631], ["S", "4a", 0.2059, 0.0183, 0.7989], ["S", "4a", 0.2315, 0.4771, 0.3306], ["S", "4a", 0.396, 0.2316, 0.6194], ["S", "4a", 0.4628, 0.2447, 0.3034]], "relaxed_in": "PBEsol", "starting_structure": "a measured one from the Crystallography Open Database", "before_relaxation": {"space_group": "Cc", "cell": {"a": 12.074, "b": 7.022, "c": 12.08, "beta": 110.06}, "sites": [["Li", "4a", 0, 0.0979, 0], ["Li", "4a", 0.2106, 0.3069, 0.6538], ["In", "4a", 0.0235, 0.402, 0.3089], ["In", "4a", 0.3443, 0.0703, 0.0039], ["Si", "4a", 0.2761, 0.2326, 0.2491], ["S", "4a", 0.0171, 0.2553, 0.4912], ["S", "4a", 0.2023, 0.2611, 0.0637], ["S", "4a", 0.2066, 0.0141, 0.7994], ["S", "4a", 0.2287, 0.4776, 0.3252], ["S", "4a", 0.397, 0.2287, 0.6183], ["S", "4a", 0.4616, 0.2431, 0.3035]]}}, "values": {"volume_Å3_per_atom": 21.62, "density_g_per_cm3": 3.24, "formation_energy_eV_per_atom": -0.88, "band_gap_eV": 2.1, "least_direct_gap_eV": 2.1, "magnetic_order": "none"}, "measured": ["Measured at an unlisted temperature: a = 12.074 Å, b = 7.022 Å, c = 12.080 Å and β = 110.06° (Yin et al., Inorganic Chemistry, 2012; COD 4329223). The relaxed volume is 1.1% smaller. In the measured cell, the relaxed fractional coordinates put every atom within 0.09 Å of its measured place."], "notes_on_the_results": {"notes": ["Relaxed Li₂In₂SiS₆: space group Cc, 22 atoms in the primitive cell, 21.62 Å³ per atom, 3.24 g/cm³", "Neighbours: Li1 has 5 S (4 at 2.49 to 2.52 and 1 at 3.22 Å) [distorted LiS₅ trigonal bipyramid; 1 more S at 3.69 Å]. Li2 has 4 S (2 at 2.50, 1 at 2.51 and 1 at 2.59 Å) [LiS₄, with angles of 89 to 122°]. In1 and In2 have 4 S at 2.46 to 2.51 Å [InS₄, with angles of 94 to 119°]. Si has 4 S (3 at 2.12 and 1 at 2.13 Å) [SiS₄ tetrahedron, angles 104 to 116°]. S1 and S5 have 2 In at 2.46 to 2.48 Å and 2 Li at 2.49 to 2.51 Å. S2, S3 and S6 have 1 Si at 2.12 Å, 1 In at 2.48 to 2.51 Å and 1 Li at 2.49 to 2.59 Å. S4 has 1 Si at 2.13 Å, 1 In at 2.49 Å and 2 Li at 2.50 and 3.22 Å. The shortest Li–Si distance is 3.44 Å, In–Si 3.49 Å, In–In 3.71 Å, Li–In 3.80 Å and Li–Li 3.84 Å.", "DFT ends in this structure both from the starting structure and from a learned potential's guess.", "Formation energy: −0.880 eV per atom, from bcc Li (space group Im-3m), tetragonal In (space group I4/mmm), Si (space group Fd-3m) and orthorhombic S₈ (space group Fddd).", "Magnetism: no moments survive from a start with parallel spins.", "Band gap (PBEsol): 2.10 eV, direct, at Γ."]}, "run_times": {"this_calculation": ["The learned potential PET-MAD, first guess at the structure, which DFT may not use (22 atoms): 13 s on 4 vCPUs (AMD EPYC).", "VASP, PBEsol single point, 3 runs (22 atoms): from 48 s (15 k-points, spin-polarised, light settings) to 2.5 min (63 k-points) on 32 vCPUs, summing to 4.5 min.", "The learned potential PET-OMat, finite-difference Hessian to precondition DFT's relaxation, 2 runs (22 atoms): 12 to 14 s each on 4 vCPUs (AMD EPYC).", "VASP, PBEsol relaxation, 2 runs (22 atoms): 92 s (9 k-points, 5 steps) and 2.1 min (15 k-points, 3 steps) on 32 vCPUs.", "VASP, PBEsol single point with band energies (22 atoms, 24 k-points, bands at 59 k-points): 5.5 min on 32 vCPUs (AMD EPYC).", "Together these used 7.3 vCPU-hours."]}}